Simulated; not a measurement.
{"formula": "Nb5Fe4Si4", "space_group": "I4/m", "property": "electric field gradients and quadrupole couplings", "method": {"name": "r²SCAN", "program": "dft", "known_error": "In our tests on 74 crystals, none a known magnet or with a U, 83 quadrupole couplings lay typically 10% from the measured ones, but small ones can be far off, and in four salts with nearly degenerate d orbitals Fe's Mössbauer splittings were mostly 1.6 to 3 times too large."}, "notes": ["The gradients are for atoms at rest. Vzz is the tensor's principal value of largest size. A coupling is the size of eQVzz/h, for the isotope's tabulated quadrupole moment Q (Stone, IAEA, INDC(NDS)-0833, 2021). A site's number counts its element's sites in the structure's order.", "The gradients are those of the magnetic state, whose order, uneven filling of the orbitals or slight distortion can give a site a gradient or an asymmetry that the structure's symmetry forbids. Where it makes a site's atoms differ, the largest is given. An NQR line leaves out the hyperfine field of that order, which would split it.", "The remaining notes are on the crystal's structure and ground state.", "r²SCAN puts the magnetic metals Cr, Fe and Co too low in energy beside many of their compounds, so one that has been made can seem unstable, most of all where that element is among its competing phases.", "r²SCAN can give a metal moments that are too large, or that the real one lacks, and can choose the wrong order."], "caution": "Some of these results are doubtful; see the notes after them.", "structure": {"cell": {"a": 10.414, "c": 3.452}, "sites": [["Nb", "2a", 0, 0, 0], ["Nb", "8h", 0.3002, 0.3721, 0], ["Fe", "8h", 0.099, 0.5831, 0], ["Si", "8h", 0.0603, 0.2496, 0]], "relaxed_in": "r²SCAN", "starting_structure": "a guess, made by putting other elements into another crystal's structure, and relaxing or resizing it with learned potentials"}, "values": {"sites": {"Nb1": {"Vzz_1e21_V_per_m2": 0.8, "asymmetry": 0.0, "Vzz_axis": "along c", "isotope": "93Nb", "quadrupole_coupling_size_MHz": 6.15, "highest_NQR_line_MHz": 1.03}, "Nb2": {"Vzz_1e21_V_per_m2": 1.46, "asymmetry": 0.1, "Vzz_axis": "at right angles to c", "isotope": "93Nb", "quadrupole_coupling_size_MHz": 11.3, "highest_NQR_line_MHz": 1.88}, "Fe": {"Vzz_1e21_V_per_m2": -0.85, "asymmetry": 0.81}, "Si": {"Vzz_1e21_V_per_m2": -0.73, "asymmetry": 0.1}}}, "ground_state": {"method": "r²SCAN", "program": "dft", "energy_above_hull_meV_per_atom": 16, "magnetic_order": "antiferromagnetic", "kind_of_order_is_decided_in_this_method": false}, "notes_on_the_results": {"notes": ["By Löwdin's projections, Nb1's d orbitals hold 4.27 electrons, and dxy + dx²−y² − (dxz + dyz)/2 − dz² is +0.01, with z along the axis of Vzz; Nb2's d orbitals hold 4.47 electrons, and dxy + dx²−y² − (dxz + dyz)/2 − dz² is +0.03, with z along the axis of Vzz. These counts move charge from anions to cations, so they compare only between sites with like neighbours, and to about 0.03 electron. A positive imbalance makes Vzz more positive, but uneven p orbitals, which aren't counted, often outweigh it.", "At Fe and Si, a coarser mesh of k-points may change the gradient by up to a quarter, or by 0.04 × 10²¹ V/m² where it is small.", "Where the asymmetry is near 1, Vzz's sign and axis say little.", "The remaining notes are on the crystal's structure and ground state.", "The magnetic order is undecided, since the lowest states are too close to rank with confidence."]}, "run_times": {"this_property": ["r²SCAN single point with electric field gradients, 2 runs (26 atoms, spin-polarised): 50 s (144 k-points) and 77 s (288 k-points) on 16 vCPUs (AMD EPYC).", "r²SCAN single point (26 atoms, 324 k-points, spin-polarised): 1.8 min on 16 vCPUs (AMD EPYC).", "Together these used 63 vCPU-minutes."]}}